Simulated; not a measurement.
{"formula": "V2Rh3Si", "space_group": "Cmmm", "property": "electric field gradients and quadrupole couplings", "method": {"name": "r²SCAN", "program": "dft", "known_error": "In our tests on 74 crystals, none a known magnet or with a U, 83 quadrupole couplings lay typically 10% from the measured ones, but small ones can be far off, and in four salts with nearly degenerate d orbitals Fe's Mössbauer splittings were mostly 1.6 to 3 times too large."}, "notes": ["The gradients are for atoms at rest. Vzz is the tensor's principal value of largest size. A coupling is the size of eQVzz/h, for the isotope's tabulated quadrupole moment Q (Stone, IAEA, INDC(NDS)-0833, 2021). A site's number counts its element's sites in the structure's order.", "The remaining notes are on the crystal's structure and ground state.", "r²SCAN can give a metal moments that are too large, or that the real one lacks, and can choose the wrong order."], "caution": "Some of these results are doubtful; see the notes after them.", "values": {"sites": {"V1": {"Vzz_1e21_V_per_m2": -1.31, "asymmetry": 0.34, "Vzz_axis": "along c", "isotope": "51V", "quadrupole_coupling_size_MHz": 1.64, "highest_NQR_line_MHz": 0.348}, "V2": {"Vzz_1e21_V_per_m2": 5.48, "asymmetry": 0.22, "Vzz_axis": "along c", "isotope": "51V", "quadrupole_coupling_size_MHz": 6.89, "highest_NQR_line_MHz": 1.47}, "V3": {"Vzz_1e21_V_per_m2": 1.47, "asymmetry": 0.8, "isotope": "51V", "quadrupole_coupling_size_MHz": 1.85, "highest_NQR_line_MHz": 0.369}, "Rh1": {"Vzz_1e21_V_per_m2": 2.29, "asymmetry": 0.27}, "Rh2": {"Vzz_1e21_V_per_m2": 1.96, "asymmetry": 0.1}, "Si": {"Vzz_1e21_V_per_m2": 1.31, "asymmetry": 0.22}}}, "structure": {"cell": {"a": 3.924, "b": 11.885, "c": 6.868}, "sites": [["V", "2a", 0, 0, 0], ["V", "2d", 0, 0, 0.5], ["V", "4i", 0, 0.3284, 0], ["Rh", "4l", 0, 0.5, 0.2596], ["Rh", "8n", 0, 0.1697, 0.2786], ["Si", "4j", 0, 0.3408, 0.5]], "relaxed_in": "r²SCAN", "starting_structure": "a calculated one from the Alexandria database"}, "ground_state": {"method": "r²SCAN", "program": "dft", "energy_above_hull_meV_per_atom": 54, "magnetic_order": "ferrimagnetic"}, "notes_on_the_results": {"notes": ["By Löwdin's projections, V1's d orbitals hold 3.74 electrons, and dxy + dx²−y² − (dxz + dyz)/2 − dz² is +0.02, with z along the axis of Vzz; V2's d orbitals hold 3.81 electrons, and dxy + dx²−y² − (dxz + dyz)/2 − dz² is +0.40, with z along the axis of Vzz; V3's d orbitals hold 3.80 electrons, and dxy + dx²−y² − (dxz + dyz)/2 − dz² is +0.05, with z along the axis of Vzz. These counts move charge from anions to cations, so they compare only between sites with like neighbours, and to about 0.03 electron. A positive imbalance makes Vzz more positive, but uneven p orbitals, which aren't counted, often outweigh it.", "At Rh1, Rh2 and Si, a coarser mesh of k-points may change the gradient by up to a quarter, or by 0.04 × 10²¹ V/m² where it is small.", "The gradients are those of the magnetic state, whose order, uneven filling of the orbitals or slight distortion can give a site a gradient or an asymmetry that the structure's symmetry forbids. Where it makes a site's atoms differ, the largest is given. Vzz runs from −1.31 to +1.47 at V3, from +1.29 to +1.96 at Rh2 and from +1.00 to +1.31 at Si. An NQR line leaves out the hyperfine field of that order, which would split it.", "Where the asymmetry is near 1, Vzz's sign and axis say little.", "The remaining notes are on the crystal's structure and ground state.", "In its magnetic order, a distortion shifts atoms by up to 0.02 Å, which is averaged out in the structure that is given."]}, "run_times": {"this_property": ["r²SCAN single point with electric field gradients, 2 runs (12 atoms, spin-polarised): 77 s (540 k-points) and 2.2 min (1,152 k-points) on 16 vCPUs (AMD EPYC).", "r²SCAN single point (12 atoms, 768 k-points, spin-polarised): 1.8 min on 16 vCPUs (AMD EPYC).", "Together these used 84 vCPU-minutes."]}}